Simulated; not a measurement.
{"formula": "VNiAl2", "space_group": "P4/mmm", "property": "orbital make-up of the electronic states", "method": {"name": "r²SCAN, with Löwdin's projections of the states", "program": "our DFT code", "known_error": "In our tests on 61 crystals, our DFT code and VASP agreed within 0.05 eV on a centre and 1 point on a share nine times in ten, but another choice of orbitals often changes a share by 10 to 60% of itself, and typically moves a centre by 0.1 eV, or by 0.3 for an early metal's d and 0.7 for a metal's p."}, "notes": ["Our DFT code projects the states on free atoms' orbitals, made orthogonal by Löwdin's method, and our own script averages over energy, so counts and shares are approximate.", "A shell's centre is the mean energy of the middle 80% of its filled states, over all its element's atoms, and its marks are the means around their 10% and 90% points. Its count includes its share of the bonds, so a formally empty shell has one too.", "Energies are from the Fermi level, and states are counted down to −12 eV, or −17 for V 3d and Al 3p. A shell may have gaps between its marks, so its centre is a mean and needn't be a level. Weight in a distant band can pull a mark far out, and the centre too.", "Densities of states are of both spins, and are converged to about 5%, except beside narrow peaks and in dips. Those at the Fermi level are averaged over about 0.1 eV, so beside a steep edge they take in its tail.", "The rest of the states lies in shells that aren't named, such as most elements' outer s, or in no orbital, as between the atoms. Most metals' empty p shells aren't projected on, so their neighbours' counts and shares take in part of that weight."], "caution": "The crystal's structure or ground state is in some doubt; see the notes after the results.", "structure": {"cell": {"a": 2.737, "c": 7.03}, "sites": [["V", "1a", 0, 0, 0], ["Ni", "1b", 0, 0, 0.5], ["Al", "2h", 0.5, 0.5, 0.2818]], "relaxed_in": "r²SCAN", "starting_structure": "a calculated one from the Alexandria database"}, "values": {"filled_shells": {"V 3d": {"electrons_per_atom": 4.0, "centre_eV": -1.75, "lower_mark_eV": -3.8, "upper_mark_eV": -0.5}, "Ni 3d": {"electrons_per_atom": 9.0, "centre_eV": -2.51, "lower_mark_eV": -4.2, "upper_mark_eV": -1.2}, "Al 3p": {"electrons_per_atom": 2.4, "centre_eV": -4.09, "lower_mark_eV": -8.0, "upper_mark_eV": -1.2}}, "states_at_the_fermi_level_per_eV_per_atom": 0.37, "mean_states_per_eV_per_atom_in_ranges_from_the_fermi_level": {"−1.5 to 0 eV": 0.61, "−0.3 to 0 eV": 0.4, "0 to 0.3 eV": 0.33, "0 to 1.5 eV": 0.53}, "shares_at_the_fermi_level_percent": {"V 3d": 43, "Al 3p": 25, "Ni 3d": 24, "the rest": 8}, "states_at_the_fermi_level_per_eV_per_atom_of_its_element": {"V 3d": 0.64, "Ni 3d": 0.36, "Al 3p": 0.19}}, "ground_state": {"method": "r²SCAN", "program": "our DFT code", "energy_above_hull_meV_per_atom": 20, "magnetic_order": "antiferromagnetic"}, "notes_on_the_results": {"notes": ["Within 1.5 eV of the Fermi level the density of states, per eV and atom and averaged over about 0.1 eV, is highest (1.20) at the lower end of that range. Within 1.5 eV of the Fermi level it is lowest (0.28) at +0.30 eV.", "The remaining notes are on the crystal's structure and ground state.", "Only some starts reach its moments, and DFT often gives such a metal moments that the real one lacks, so this one's may not be real."]}, "run_times": {"this_property": ["Our DFT code, r²SCAN single point with density of states (8 atoms, 405 k-points, 2,890-point k-mesh for the density of states, spin-polarised): 16 s on 16 vCPUs (AMD EPYC)."]}}